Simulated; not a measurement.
{"film": "amorphous In–Zn oxide (In:Zn = 5:1)", "defect": "an oxygen vacancy", "method": "Plane-wave PAW DFT in VASP 6.6.1, with the potentials In_d, Ga_d_GW, Zn, O and H, at 450 eV, in a periodic amorphous cell of about 72 metal atoms, made self-consistent at the one k-point (¼, ¼, ¼). Each run begins with a rough one in PBEsol, which in a charged cell gives a BRMIX warning, as it starts from neutral atoms. Every run is a single point at a structure that r²SCAN relaxed in our DFT code, in a cell that a learned potential had quenched. A defect's structure is a minimum from a search about one site. It needn't be the lowest there, nor its charge the stable one. The cell has one defect for about 100 O, and a uniform background cancels any charge. Its O are matched to the perfect film's by the least movement, which also names any vacant site, and a distance from the defect is from the nearest of that site and its H. r²SCAN and LAK are meta-GGAs, and HSE06 is a screened hybrid. A shift is a core electron's binding energy, as XPS sees it, less its element's mean in the perfect cell. An initial-state shift has no hole, and is that of the depth of r²SCAN's 1s level, for the metals too. A shift with the hole comes from the cost in total energy of taking an electron from one atom's O 1s, In 3d, Ga 2p or Zn 2p shell and out of the cell, while the valence electrons relax, without spin, and the atoms and the other core electrons are held. That cost less the 1s level's depth is set against its mean over eight O, or two atoms of that metal, drawn at random from the perfect cell, and the difference is added to the initial-state shift. A defect's cell is aligned with the perfect one on the levels of the half of the atoms that lie furthest from the defect. The atoms described are any hydroxyl's O, the nearest metal to any H on metal and, where electrons are trapped, the nearby metal or pair of metals whose spheres gain most s electrons in r²SCAN. Beside an H, those must also match the metals that hold the electrons in our DFT code. If that leaves no O or no metal, the most changed one is added, which is that within 4 Å whose 1s level the defect moves most, up or down. In, Ga and Zn count as bonded to O within 2.65, 2.35 and 2.5 Å, and to H within 2.45, 2.2 and 2.25, and H to O within 1.3.", "film's_making": "The film is modelled by 7 cubic, periodic and stoichiometric cells of 174 atoms, with no surface and no hydrogen of their own. A learned potential cooled each from a melt, at 30 K/ps from 1,900 to 700 K, at no pressure. Most compositions were cooled more slowly, but those like this one then tend to crystallise. 1 more of this film's cells was dropped for beginning to crystallise. r²SCAN relaxed the cells to zero pressure, though a cube keeps a shear stress of about 1 GPa, and aged them: it put a vacancy (neutral, and +2) or a proton at each O, or a hydride beside each metal atom, relaxed, undid that and relaxed again, and kept any form that was over 0.04 eV lower with no O–O or metal–metal bond. A wider search can still find lower ones. A sputtered or ALD film isn't made so, and its structure may differ.", "known_errors": "An initial-state shift can have the wrong sign beside a defect: in our first 450 or so defects, r²SCAN's hole added 0.4 to 1.0 eV at a hydroxyl, and took 0.3 to 1.0 eV from a metal with trapped electrons, 0.2 ± 0.1 from a hydride's metal and 0.1 ± 0.2 from an O beside a vacancy. Beside a charged defect that was alone, with no free carriers, the shifts would be roughly 0.2 eV higher for each positive charge and lower for each negative one, which can be 100% of them, and that isn't added. The few drawn atoms leave the zero of the shifts with a hole unsure by about 0.04 eV, or 8% of a shift of 0.5 eV. In five defects' cells, a cutoff of 600 eV or four k-points moved r²SCAN's shifts by at most 0.01 eV, or 2% of their mean size. Between gases, such shifts were within about 5% of those of PySCF with all electrons, though each metal had only two or three gases. No larger cell was tried, and no second code has repeated a film.", "lab_check": "Against hydroxyls' measured O 1s shifts in eight crystalline hydroxides and oxyhydroxides, r²SCAN's were 14% (0.16 eV) off on average, mostly too small, which passes our bar of 25%. LAK's and HSE06's were 12% off. In amorphous InGaZnO₄, ZnGa₂O₄ and ZnAl₂O₄, seven separations of O 1s from a metal's line, less the same in that metal's own oxide, were 92% (0.23 eV) off in r²SCAN, which misses that bar, though the sources themselves scatter by 0.1 to 0.3 eV. The shifts of metal–metal bonds in GaSe and InSe had the right sign and were 33% too small, but are too few for a test. No shift at a vacancy or a hydride was checked.", "series": "XPS shifts: oxygen vacancies in amorphous In–Zn oxide (In:Zn = 5:1)", "cell": {"name": "cell 1, site 108", "atoms_with_no_defect": "In60 Zn12 O102", "side_Å": 13.3, "film's_density_g/cm³": 6.63}, "charge": "+2", "metals_about_the_vacant_site_in_the_perfect_film": "In4", "atoms_within_4_Å_of_the_defect_or_described_below,_by_their_numbers_in_this_cell,_xyz_in_Å": "the vacant site: 0.00 0.00 0.00; O 95: 0.49 -0.84 -1.47; In 8: -0.73 1.07 -1.90; In 32: 1.34 2.05 0.49; In 56: 2.16 -1.37 -0.46; In 33: -0.91 -1.95 1.57; O 75: 1.17 -1.90 1.53; O 102: 2.73 0.39 0.63; O 119: 1.18 2.02 -1.72; O 144: -2.37 1.57 -0.63; O 106: 1.01 1.28 2.55; O 121: -2.29 -2.22 -0.01; Zn 70: 2.14 -0.38 2.41; O 149: -1.71 -0.51 -2.93; O 135: -1.23 -0.71 3.21; O 151: -0.21 3.51 0.48; In 18: -2.13 2.86 1.03; In 22: 0.13 -1.70 -3.36; O 142: -2.02 1.75 2.76", "about_this_form": ["A wider search in r²SCAN has since found a lower form at this site and charge.", "The perfect film here is a lower form of the cell, to which the search for this defect led, though the drawn atoms are the first form's."], "atoms": [{"line": "O 1s of atom 149", "is": "the most changed O within 4 Å", "neighbours_(and_how_many_O_each_metal_has)": "In at 2.08 Å (5 O), In at 2.12 Å (5 O), In at 2.24 Å (6 O), In at 2.27 Å (6 O)", "from_the_defect_Å": 3.43, "in_the_perfect_film": "In at 2.13 Å (5 O), In at 2.14 Å (5 O), In at 2.25 Å (6 O), In at 2.37 Å (6 O)", "moved_from_there_Å": 0.27, "initial-state_shift_in_r²SCAN_eV": 0.18, "of_which_the_change_from_the_perfect_film_eV": -0.35, "shift_with_the_hole_eV": {"r²SCAN": 0.14, "LAK": 0.12, "HSE06": 0.15}}, {"line": "In 3d of atom 56", "is": "the most changed metal within 4 Å", "neighbours": "O at 2.02, 2.08, 2.13, 2.14 and 2.28 Å; nearest metal Zn at 3.03 Å", "from_the_defect_Å": 2.6, "in_the_perfect_film": "O at 2.01, 2.09, 2.16, 2.17 and 2.27 Å; nearest metal Zn at 2.91 Å", "moved_from_there_Å": 0.4, "initial-state_shift_in_r²SCAN_eV": -0.11, "of_which_the_change_from_the_perfect_film_eV": -0.33, "shift_with_the_hole_eV": {"r²SCAN": -0.08, "LAK": -0.13, "HSE06": -0.06}}], "other_atoms_within_4_Å": {"columns": "the atom (and its neighbours), its distance from the defect in Å, its initial-state shift in r²SCAN, and the change in that from the perfect film, in eV", "rows": ["O 95 (In3) 1.76 -0.15 -0.32", "In 8 (5 O) 2.29 0.48 0.15", "In 32 (5 O, was 6 O) 2.50 0.42 0.28", "In 33 (5 O) 2.67 0.43 0.03", "O 75 (In3Zn) 2.70 0.46 -0.08", "O 102 (In3Zn) 2.83 0.41 0.07", "O 119 (In3) 2.90 0.19 0.21", "O 144 (In3) 2.91 -0.12 0.05", "O 106 (In2Zn2) 3.03 0.43 0.10", "O 121 (In3) 3.19 0.02 -0.03", "Zn 70 (4 O) 3.25 0.10 -0.16", "O 135 (In3) 3.51 -0.33 -0.01", "O 151 (In3Zn, was In2Zn) 3.54 0.02 0.22", "In 18 (5 O, was 6 O) 3.72 0.03 0.10", "In 22 (6 O) 3.77 -0.11 0.04", "O 142 (In4) 3.84 -0.06 0.05"]}, "initial-state_shifts_in_r²SCAN_of_the_cell's_101_O": {"mean_change_from_the_perfect_film_of_the_11_within_4_Å_eV": -0.01, "greatest_eV": {"here": 0.61, "at_the_same_sites_in_the_perfect_film": 0.66}, "number_over_+0.8_eV": {"here": 0, "at_the_same_sites_in_the_perfect_film": 0}}, "rough_addition_to_the_shifts_beside_the_defect_if_it_were_alone,_with_no_background_or_free_carriers,_as_a_point_charge_in_the_film's_calculated_static_permittivity_eV": 0.33, "mean_seconds_for_one_hole_on_16_vCPUs,_with_the_last_two_starting_from_r²SCAN's_orbitals": {"the start in PBEsol": 239, "r²SCAN": 422, "LAK": 566, "HSE06": 2654}, "run_times": ["r²SCAN ground state, with core levels and field gradients, in VASP, 2 runs (173 to 174 atoms): 356 to 604 s each on 16 vCPUs (AMD EPYC, Intel Xeon).", "single points with a core hole in r²SCAN, then LAK, then HSE06, in VASP, 2 runs (173 atoms): 3,536 to 4,227 s each on 16 vCPUs (AMD EPYC).", "LAK ground state, with core levels and field gradients, in VASP (173 atoms): 954 s on 16 vCPUs (Intel Xeon).", "HSE06 ground state, with core levels and field gradients, in VASP (173 atoms): 3,424 s on 16 vCPUs (AMD EPYC)."]}